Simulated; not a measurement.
{"material": "perovskite BaTiO₃ with 2 Al for Ti and 1 O vacancy in 8 formula units, in the lowest arrangement found, stress-free", "wanted": "its permittivity, soft modes and gap, as a capacitor's dielectric", "series": ["perovskite ATiO₃ with 2 Al for Ti and 1 O vacancy in 8 formula units, in the lowest arrangement found, stress-free: A changes", "perovskite BaTiO₃ with 2 M for Ti and 1 O vacancy in 8 formula units, in the lowest arrangement found, stress-free: M changes", "perovskite BaMO₃ with 2 Al for M and 1 O vacancy in 8 formula units, in the lowest arrangement found, stress-free: M changes"], "method": "Plane-wave PAW DFT in VASP 6.6.1 (a patched build, r10), at 0 K and without spin, in a neutral periodic cell, Ba₈Ti₆Al₂O₂₃. It has a cutoff of 600 eV, mostly the GW potentials, a correction for Pulay stress, and 8 k-points, moved a quarter of a step off Γ. The learned potential PET-MAD relaxed all 11 distinct arrangements of the added and missing atoms. It then searched for distortions from 188 shaken starts, and PBEsol relaxed its lowest 3 minima and went on from the lowest. The arrangements had two searches, of which the second and longer favoured symmetric ones, and replaced the first only if PBEsol put it 3 meV per formula unit lower. As the cell repeats, its added Al atoms form endless rows of sites under 4 Å apart. Each functional relaxed the atoms and the lattice itself, and went on downhill wherever a vibration at Γ was unstable, alone or with a strain, whose stiffness was taken from the learned potential. So only distortions with this cell's period were tried. Force constants are by central differences: along all 114 directions in PBEsol, and along the soft and polar ones (15 in r²SCAN+rVV10 and 15 in the LDA) in the others, with PBEsol's between the rest. Optical permittivities and Born charges are by perturbation theory, which VASP doesn't have for meta-GGAs. So each permittivity that is labelled r²SCAN+rVV10 has that functional's structure and forces, but PBEsol's optical part and Born charges on that structure. For fields of 1 MV/cm, the atoms are relaxed at fixed strain under the field's forces on their zero-field Born charges, with the symmetry that the field leaves. Gaps are on a finer mesh through Γ. A hybrid's is for the r²SCAN+rVV10 structure, as PBEsol's gap there plus the hybrid's change from it on a coarse mesh. The dielectric-dependent hybrid is PBE0 with its share of exact exchange set to 1 over PBEsol's mean optical permittivity there.", "definitions": "Permittivities are relative and at fixed strain, for one domain with classical ions at 0 K, and have no part from moving walls, hopping defects or carriers. a, b and c are the conventional axes of the ideal perovskite structure, as this cell deforms them. Where it shears them, values along a, b and c are along the three perpendicular directions that lie nearest to them. A mean is a third of the trace. A numerical range is for every force constant being 0.1 eV/Å² stiffer or softer, and a permittivity is given as over a value where a direction that carries a dipole is too flat to resolve. The permittivity between two fields is the change in electric displacement over the change in field, each applied to the relaxed cell. An axis's soft mode is the lowest transverse vibration that gives at least a tenth of the ions' permittivity along it, or else the one that gives most. Where several give about a tenth, a slight change in the forces can change which that is. A negative frequency is an imaginary one. A polar distortion is one that allows a polarisation which the ions on their ideal sites wouldn't, and may be only a dopant's off-centring. Shifts are from the nearest ideal sites, less the anions' mean shift. Their polarisation has no part from the electrons, and includes that of the atoms that move around a dopant or vacancy, which isn't ferroelectricity. Space groups hold within 0.012 Å, and coordinations are Hoppe's effective ones. A cell's framework is the bonds of the cations on Ti's sites, up to 1.3 times each one's mean length. The cell counts as its phase while it keeps most of the ideal framework's bonds, gains few others, and keeps roughly its shape, so it may be tilted, distorted, or rebuilt around a dopant.", "known_errors": ["Against measurements, where the first method is judged by marks that were set beforehand. In these checks alone, a cell with any polar distortion counts as having a 1/ε of 0, since none of the measured crystals is ferroelectric.", "1/ε of titanates and KTaO₃ at room temperature, in r²SCAN+rVV10, PBEsol and the LDA: 5 values are off by a mean 46%, 61% and 32%, or with signs −43%, −61% and −12% (mark 20%). That misses. Scored again afterwards, with each polar cell's own permittivity: 5 values are off by a mean 36%, 42% and 32%, or with signs −33%, −41% and −12%.", "1/ε of rutile, titanates and BaZrO₃ under 50 K, in r²SCAN+rVV10, PBEsol and the LDA: 6 values are off by a mean 32%, 49% and 31%, or with signs −27%, −49% and −2.7% (mark 20%). That misses.", "1/ε between undoped oxides or their axes, in r²SCAN+rVV10, PBEsol and the LDA: 20 changes are off by 23%, 24% and 26% of their mean size (mark 50%); the sign is right in 20, 20 and 20 of 20 (mark 80%). That passes. Scored again afterwards, with each polar cell's own permittivity: 20 changes are off by 24%, 26% and 26% of their mean size; the sign is right in 20, 19 and 20 of 20.", "1/ε with doping or alloying, in rutile, perovskites and MgO, where Al in rutile has only a sign, in r²SCAN+rVV10, PBEsol and the LDA: 7 changes are off by 132%, 122% and 136% of their mean size (mark 50%); the sign is right in 8, 5 and 7 of 10 (mark 80%). That misses. Scored again afterwards, with each polar cell's own permittivity: 7 changes are off by 62%, 72% and 63% of their mean size; the sign is right in 8, 6 and 7 of 10.", "Whether a crystal, alloy or strained film is ferroelectric when cold, in r²SCAN+rVV10, PBEsol and the LDA: it's right in 17, 15 and 17 of 19 (mark 80%). That passes.", "SrTiO₃'s permittivity between ±1 MV/cm at room temperature, from a fit that is probably extrapolated, and which of two directions in rutile a field lowers more, in r²SCAN+rVV10, PBEsol and the LDA: 1 value is off by 39%, 54% and 17%, or with signs 39%, 54% and 17% (mark 30%); the sign is right in 1, 1 and 1 of 1 (mark 100%). That misses.", "Undoped oxides' soft modes at room temperature, in r²SCAN+rVV10, PBEsol and the LDA: 11 values are off by a mean 17%, 27% and 15%, or with signs −14%, −27% and −9% (mark 15%). That misses.", "Undoped oxides' lattice constants at room temperature, in r²SCAN+rVV10, PBEsol and the LDA: 12 values are off by a mean 0.2%, 0.3% and 1.2%, or with signs −0.2%, −0.3% and −1.2% (mark 0.5%). That passes.", "Undoped oxides' optical permittivity, which for the first method is PBEsol's on its structure, in r²SCAN+rVV10, PBEsol and the LDA: 7 values are off by a mean 15%, 16% and 15%, or with signs 15%, 16% and 15% (mark 10%). That misses.", "Undoped oxides' gaps, mostly optical ones, in HSE06, the dielectric-dependent hybrid, r²SCAN+rVV10, PBEsol and the LDA: 18 values are off by a mean 8%, 6%, 29%, 42% and 40%, or with signs −2.6%, 3.0%, −29%, −42% and −40% (mark 10%); 11 changes are off by 38%, 20%, 38%, 48% and 43% of their mean size (mark 50%); the sign is right in 10, 11, 10, 9 and 10 of 11 (mark 80%). That passes.", "A ferroelectric cell's permittivity is that of one frozen domain. So a dopant or strain that makes it more polar can lower it here, and yet raise it at room temperature, by bringing the Curie point nearer. No such permittivity has a check against measurements.", "A finer k-mesh moved a soft mode's force constant by up to 0.1 eV/Å² in rutile, anatase and SrTiO₃, which is about 3% of a permittivity of 100, and 30% of one of 1,000. Equivalent axes can differ by as much. Four cases were repeated whole on finer meshes, which moved their gaps by under 1%.", "In the first 63 repeats in Quantum ESPRESSO, with other potentials, PBEsol's 1/ε differed by a median 3%. Soft crystals differed more: KTaO₃'s permittivity was about 330 here and 2,500 there, and BaO's 109 and 75.", "A doped cell is one arrangement, and not an average over them. So the arrangement, and the cell's shape, can decide the sign of a change, and of a trend with the share.", "The learned potential slightly favours polar forms. Of the first 135 cells that were searched again from another seed, two ended lower, by 1 and 4 meV per formula unit. "], "doubts": ["Some of these results are doubtful; see the notes after them."], "static_permittivity_along_a_b_c": {"r²SCAN+rVV10": [22.4, 141, 141], "PBEsol": [26.0, 132, 132], "LDA": [33.8, 92.5, 92.5]}, "mean_static_permittivity": {"r²SCAN+rVV10": 102, "PBEsol": 96.9, "LDA": 73.0}, "optical_permittivity_along_a_b_c": {"PBEsol on the r²SCAN+rVV10 structure": [5.23, 5.73, 5.73], "PBEsol": [5.3, 5.75, 5.75], "LDA": [5.49, 5.82, 5.82]}, "along c (the most polarisable axis in PBEsol)": {"static_permittivity's_numerical_range": {"r²SCAN+rVV10": [132, 151], "PBEsol": [125, 141], "LDA": [89.1, 96.3]}, "permittivity_between_fields_of_±1_MV_per_cm": {"r²SCAN+rVV10": 95.9, "PBEsol": 95.5, "LDA": 80.7}, "polarisation_gained_in_each_field_uC_per_cm2": {"r²SCAN+rVV10": [8.4, 8.4], "PBEsol": [8.36, 8.36], "LDA": [7.05, 7.05]}, "energy_stored_in_each_field_J_per_cm3": {"r²SCAN+rVV10": [3.54, 3.54], "PBEsol": [3.6, 3.6], "LDA": [3.31, 3.31]}}, "soft_mode_along_a_b_c_per_cm": {"r²SCAN+rVV10": [176, 105, 105], "PBEsol": [165, 109, 109], "LDA": [177, 135, 135]}, "its_share_of_the_ions'_permittivity": {"r²SCAN+rVV10": [0.37, 0.57, 0.57], "PBEsol": [0.38, 0.8, 0.8], "LDA": [0.3, 0.67, 0.67]}, "the_cell's_lowest_and_highest_optical_vibration_per_cm": {"PBEsol": [88, 848]}, "gap_eV": {"r²SCAN+rVV10": 2.36, "PBEsol": 2.01, "LDA": 1.89, "HSE06": 3.51, "dielectric-dependent hybrid": 3.62}, "dielectric-dependent_hybrid's_share_of_exact_exchange": 0.18, "space_group": {"r²SCAN+rVV10": "P4mm, with a polar distortion", "PBEsol": "P4mm, with a polar distortion", "LDA": "P4mm, with a polar distortion"}, "a_b_c_A": {"r²SCAN+rVV10": [4.089, 3.925, 3.925], "PBEsol": [4.067, 3.917, 3.917], "LDA": [4.007, 3.889, 3.889]}, "angles_deg": {"r²SCAN+rVV10": [90.0, 90.0, 90.0], "PBEsol": [90.0, 90.0, 90.0], "LDA": [90.0, 90.0, 90.0]}, "volume_per_formula_unit_A3": {"r²SCAN+rVV10": 63.01, "PBEsol": 62.4, "LDA": 60.6}, "mean_polar_shift_of_Ti_along_a_b_c_A": {"r²SCAN+rVV10": [-0.152, 0.0, 0.0], "PBEsol": [-0.144, 0.0, 0.0], "LDA": [-0.112, 0.0, 0.0]}, "polarisation_of_the_ions'_shifts_by_formal_charges_uC_per_cm2": {"r²SCAN+rVV10": 16.3, "PBEsol": 15.7, "LDA": 12.4}, "mean_angle_at_the_anions_that_join_octahedra_deg": {"r²SCAN+rVV10": 173.0, "PBEsol": 173.2, "LDA": 173.8}, "what_explains_them_in_r²SCAN+rVV10": {"by_element": {"Ba": {"mean_bond_A": 2.812, "shortest_bond_A": 2.759, "coordination": 11.4, "largest_shift_A": 0.08, "mean_PBEsol_born_charge_along_a_b_c_e": [2.96, 2.68, 2.68]}, "Ti": {"mean_bond_A": 1.962, "shortest_bond_A": 1.833, "coordination": 5.4, "largest_shift_A": 0.17, "mean_PBEsol_born_charge_along_a_b_c_e": [5.52, 6.45, 6.45]}, "Al": {"mean_bond_A": 1.886, "shortest_bond_A": 1.772, "coordination": 4.8, "largest_shift_A": 0.32, "mean_PBEsol_born_charge_along_a_b_c_e": [2.16, 4.19, 4.19]}, "O": {"largest_shift_A": 0.11, "mean_PBEsol_born_charge_along_a_b_c_e": [-2.66, -2.98, -2.98]}}, "framework's_bonds": {"ideal": 46, "lost": 0, "new": 0}, "cations_on_the_sites_beside_each_anion_vacancy": ["Al Al"], "valence_edge": {"over_the_mean_potential_at_the_oxygen_cores_eV": 122.38, "elements'_shares": {"O": 0.99}}, "conduction_edge": {"over_the_mean_potential_at_the_oxygen_cores_eV": 124.74, "elements'_shares": {"Ti": 0.92, "O": 0.07}}}, "changes": {"from": "perovskite BaTiO₃, stress-free", "1000 over the mean static permittivity": {"r²SCAN+rVV10": -10.6, "PBEsol": -7.6, "LDA": 2.5, "methods_agree_on_the_sign": "no"}, "the permittivity between fields of ±1 MV/cm along the most polarisable axis": {"r²SCAN+rVV10": 42.5, "PBEsol": 29.1, "LDA": -178.3, "methods_agree_on_the_sign": "no"}, "the gap, in eV": {"r²SCAN+rVV10": -0.39, "PBEsol": -0.31, "LDA": -0.24, "HSE06": -0.36, "dielectric-dependent hybrid": -0.26, "methods_agree_on_the_sign": "yes"}}, "r²SCAN+rVV10_structure": {"cell_A": [[8.179, 0.0, 0.0], [0.0, 7.851, 0.0], [0.0, 0.0, 7.851]], "fractional_positions": {"Ba": "0.9959 0.0000 0.0000; 0.9959 0.0000 0.5000; 0.9959 0.5000 0.0000; 0.9959 0.5000 0.5000; 0.4956 0.0003 0.9997; 0.4956 0.0003 0.5003; 0.4956 0.4997 0.9997; 0.4956 0.4997 0.5003", "Ti": "0.2385 0.2500 0.2500; 0.2365 0.7500 0.2500; 0.2385 0.7500 0.7500; 0.7337 0.2500 0.2500; 0.7376 0.7500 0.2500; 0.7337 0.7500 0.7500", "Al": "0.2165 0.2500 0.7500; 0.7827 0.2500 0.7500", "O": "0.2583 0.2500 0.9923; 0.0128 0.2500 0.2500; 0.2554 0.9999 0.2500; 0.2583 0.2500 0.5077; 0.9998 0.2500 0.7500; 0.2583 0.0077 0.7500; 0.2554 0.7500 0.0001; 0.0115 0.7500 0.2500; 0.2554 0.5001 0.2500; 0.2554 0.7500 0.4999; 0.0128 0.7500 0.7500; 0.2583 0.4923 0.7500; 0.7432 0.2500 0.9923; 0.5096 0.2500 0.2500; 0.7551 0.0004 0.2500; 0.7432 0.2500 0.5077; 0.7432 0.0077 0.7500; 0.7551 0.7500 0.9996; 0.5120 0.7500 0.2500; 0.7551 0.4996 0.2500; 0.7551 0.7500 0.5004; 0.5096 0.7500 0.7500; 0.7432 0.4923 0.7500"}}, "notes_on_the_results": {"doubts": ["In r²SCAN+rVV10, PBEsol and the LDA the cell is polar, so its permittivity may be a frozen ferroelectric's, and far from that at room temperature."]}, "run_times": ["a search with the learned potential PET-MAD (39 atoms): 301 s on 16 vCPUs (AMD EPYC).", "a search with the learned potential PET-MAD (39 atoms): 362 s on 32 vCPUs (AMD EPYC).", "PBEsol relaxation in VASP, 4 runs (39 atoms): 242 to 632 s each on 32 vCPUs (AMD EPYC, Intel Xeon).", "PBEsol forces on displaced atoms in VASP, 3 runs (39 atoms): 1,014 to 1,966 s each on 32 vCPUs (AMD EPYC, Intel Xeon).", "r²SCAN+rVV10 relaxation in VASP (39 atoms): 1,641 s on 32 vCPUs (AMD EPYC).", "PBEsol permittivity and Born charges by perturbation theory in VASP, 2 runs (39 atoms): 1,714 to 1,756 s each on 32 vCPUs (AMD EPYC).", "r²SCAN+rVV10 forces on displaced atoms in VASP, 3 runs (39 atoms): 956 to 1,161 s each on 32 vCPUs (AMD EPYC, Intel Xeon).", "r²SCAN+rVV10 relaxation under constant forces in VASP, 2 runs (39 atoms): 607 to 1,909 s each on 32 vCPUs (AMD EPYC).", "r²SCAN+rVV10 levels on a fine mesh in VASP (39 atoms): 850 s on 32 vCPUs (AMD EPYC).", "PBEsol relaxation under constant forces in VASP (39 atoms): 502 s on 32 vCPUs (AMD EPYC).", "PBEsol levels on a fine mesh in VASP, 2 runs (39 atoms): 302 to 667 s each on 32 vCPUs (AMD EPYC, Intel Xeon).", "LDA relaxation in VASP (39 atoms): 460 s on 32 vCPUs (AMD EPYC).", "LDA forces on displaced atoms in VASP, 2 runs (39 atoms): 278 to 812 s each on 32 vCPUs (AMD EPYC, Intel Xeon).", "LDA permittivity and Born charges by perturbation theory in VASP (39 atoms): 1,616 s on 32 vCPUs (AMD EPYC).", "LDA relaxation under constant forces in VASP (39 atoms): 299 s on 32 vCPUs (AMD EPYC).", "LDA levels on a fine mesh in VASP (39 atoms): 825 s on 32 vCPUs (AMD EPYC).", "HSE06 single point in VASP (39 atoms): 763 s on 32 vCPUs (AMD EPYC).", "dielectric-dependent hybrid single point in VASP (39 atoms): 1,070 s on 32 vCPUs (AMD EPYC)."]}